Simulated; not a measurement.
{"step": "CH3NH2* → CH3NH* + H*", "face": "tetragonal MoSi₂(110)", "about": "Part of a network of reactions for the thermal atomic layer deposition of MoSi2 on itself. The slab was cut from the crystal at rev-vdW-DF2's lattice (a = 3.215, c = 7.867 Å), and is 6.8 Å thick, with its lowest 50% of atoms held and Mo and Si outermost. In rev-vdW-DF2 its surface energy is 8% above that of the lowest face that was tried, (112), at chemical potentials midway between those of the film's equilibria with its two neighbouring solids. In rev-vdW-DF2's tests of this slab with Cl, CO and an adatom, a finer k-mesh than the energies' moved an energy of adsorption by up to 0.005 eV (0.2%), a wider cell (where the site was the same) by 0.007 eV (0.3%), and more held layers by 0.04 eV (2.1%), where the percentages are of those energies' mean size. The film is taken to be this form of the crystal, though it may grow in another, or be amorphous.", "method": "Plane-wave PAW DFT in our DFT code. rev-vdW-DF2 made the structures and vibrations, from starts that learned potentials proposed, and r²SCAN+rVV10, optB88-vdW and RPBE are single points on those structures. optB88-vdW is close kin to rev-vdW-DF2, so their agreement shows little, and RPBE has no dispersion, so it binds large fragments too weakly. A star marks what is adsorbed. Each fragment is alone in its cell on a clean face, where a film that grows is crowded and rough. Energies are electronic, with no zero-point energy unless they say so. The slab is Mo28Si56, with its lowest 42 atoms held, in a cell of 1.25 nm² by 25 Å, with a dipole correction. Its k-mesh is 2×2 shifted for structures and 3×3 for energies, which are extrapolated from a Gaussian smearing of 0.2 eV. Each energy had a search for lower electronic states. rev-vdW-DF2's also tested for a magnet, and the other methods have spin only where it found one. Wavenumbers are with the slab held still, so by the reduced mass the stretch of a bond to one of its atoms is too low, by up to about half where that atom is much the lighter. Reactants and products are each at their lowest found, and apart, from runs that aren't among those timed here. Free molecules and solids were relaxed in rev-vdW-DF2 too, in cells and meshes of their own, and each method has one cutoff for them and the slab. Atoms count as bonded within 1.22 times the sum of their covalent radii plus 0.1 Å, and hollows of different stacking aren't told apart.", "search": "The learned potential PET-MAD began 18 scans and 40 guesses with the bonds half made, and refined the lowest, which it also tried at 24 other places. Another learned potential climbed from 32 copies of the lowest tops. DFT tried 2 of the lowest paths, and a lower one may exist. Moves between sites and conformers are taken to be faster than the step. One calculator jumped between all these structures, which is the likely cause of any warning on its trajectory's energy.", "known_errors": ["Against 15 barriers of small molecules on Ru, Rh, Ir and NiAl, derived from measurements (three are those of functionals that match molecular beams, one of them RPBE), the mean absolute error was 0.41 eV (46% of the mean size) in rev-vdW-DF2, 0.50 (55%) in r²SCAN+rVV10, 0.35 (39%) in optB88-vdW and 0.16 (18%) in RPBE. On average rev-vdW-DF2 put the 7 from the gas 0.56 eV (77%) too low, the 5 splittings on the surface 0.29 eV (31%) too low and the 3 recombinations 0.28 eV (22%) too high. In rev-vdW-DF2, 29 differences between them of over 0.2 eV (0.87 on average) were 58% off, and 86% had the right sign. So rev-vdW-DF2 missed our pass mark (0.2 eV and 25%, with differences under 50% off and 85% right in sign). RPBE met it. Trends between faces are barely tested. No measured case had a halogen, a precursor or a large ligand, or was on Mo or a silicide.", "A random 162 steps were searched again on PET-MAD alone, about three times as hard and from another seed. In rev-vdW-DF2 its top was over 0.1 eV lower (about 14% of a typical barrier) in 24, and that much higher in 11. Only 10 of the lower ones were converged saddles that lead to the products, and those were at most 0.5 eV lower.", "As a test of the program alone, VASP made r²SCAN+rVV10 single points on the same structures for 1099 steps of smaller fragments without spin. Its barriers differed from our DFT code's by a mean 0.004 eV (0.6% of their mean size), and by at most 0.03."], "outcome": "The top is a saddle that was converged on DFT's forces, with a negative curvature along its mode. DFT relaxations from its two sides gave the structures before and after it. Those could stop at 0.05 eV/Å, so either may be a shelf and no true minimum.", "top_above_the_reactants_eV": {"rev-vdW-DF2": 1.43, "r²SCAN+rVV10": 1.55, "optB88-vdW": 1.47, "RPBE": 1.52, "range": "0.12 eV, 8% of their mean size (0.12 eV without RPBE)"}, "top_above_the_free_molecule_eV": {"rev-vdW-DF2": 0.06, "r²SCAN+rVV10": 0.13, "optB88-vdW": 0.09, "RPBE": 0.83, "range": "0.77 eV, 277% of their mean size (0.07 eV without RPBE)", "signs": "agree"}, "reaction_energy_eV": {"rev-vdW-DF2": 0.15, "r²SCAN+rVV10": 0.2, "optB88-vdW": 0.13, "RPBE": 0.31, "range": "0.18 eV, 91% of their mean size (0.07 eV without RPBE)", "signs": "agree"}, "rates": {"about": "By transition-state theory, at kT/h over the highest in free energy of the top and the two sides, with no tunnelling, diffusion or count of equivalent paths. Where two fragments meet, a constant is per site, and is to be multiplied by both coverages. The adsorbate's atoms vibrate harmonically on a rigid slab, with imaginary modes and those under 50 cm⁻¹ raised to that, which understates the entropy of what is loosely bound.", "°C": [200, 300, 400], "forward": {"rev-vdW-DF2_zero_point_change_to_the_top_eV": -0.25, "rev-vdW-DF2_prefactor_over_the_top_at_300_°C_per_s": "5.0e+12", "log10_rate_constant_per_s": {"rev-vdW-DF2": [0.0, 2.3, 3.9], "r²SCAN+rVV10": [-1.3, 1.2, 3.0], "optB88-vdW": [-0.3, 2.0, 3.7], "RPBE": [-0.9, 1.5, 3.2], "range": [1.3, 1.1, 0.9], "range_without_RPBE": [1.3, 1.1, 0.9]}}, "backward": {"rev-vdW-DF2_zero_point_change_to_the_top_eV": -0.06, "rev-vdW-DF2_prefactor_over_the_top_at_300_°C_per_s": "1.7e+13", "log10_rate_constant_per_s": {"rev-vdW-DF2": [0.1, 2.4, 4.1], "r²SCAN+rVV10": [-0.6, 1.9, 3.6], "optB88-vdW": [-0.5, 2.0, 3.7], "RPBE": [0.9, 3.1, 4.6], "range": [1.5, 1.2, 1.0], "range_without_RPBE": [0.7, 0.5, 0.5]}}, "from_the_gas": {"about": "Of an ideal gas that is trapped at every collision, and then either leaves or takes this step, on 15 sites a nm².", "collisions_per_site_and_s_at_10_Pa": [14000.0, 13000.0, 12000.0], "log10_chance_per_collision": {"rev-vdW-DF2": [-3.0, -3.0, -3.0], "r²SCAN+rVV10": [-3.7, -3.6, -3.5], "optB88-vdW": [-3.3, -3.3, -3.2], "RPBE": [-11.1, -9.7, -8.7], "range": [8.1, 6.7, 5.7], "range_without_RPBE": [0.7, 0.6, 0.5]}}}, "in_rev-vdW-DF2": {"apart": {"CH3NH2*": "N to 1 Mo", "CH3NH*": "N to 1 Mo and 1 Si", "H*": "H to 1 Mo"}, "along_the_path": {"before": {"eV_against_the_top_on_the_structures_mesh": -1.45, "parting_N5–H7_Å": 1.02, "bonded": "N to 1 Mo"}, "top": {"eV_against_the_top_on_the_structures_mesh": 0.0, "parting_N5–H7_Å": 1.59, "bonded": "N to 1 Mo; H to 1 Mo and 1 Si"}, "after": {"eV_against_the_top_on_the_structures_mesh": -0.48, "parting_N5–H7_Å": 2.26, "bonded": "N to 1 Mo; H to 1 Mo and 1 Si"}}, "at_the_top": {"bonds_to_the_slab_Å": {"N5–Mo(s)": [2.11], "H7–Si(s)": [1.83], "H7–Mo(s)": [1.88]}, "own_bonds_Å": {"C1–H2": 1.1, "C1–H3": 1.11, "C1–H4": 1.11, "C1–N5": 1.45, "N5–H6": 1.02}, "bader_charge_e": -0.48, "bader_charges_e": {"C1": 0.34, "H2": 0.01, "H3": 0.0, "H4": 0.01, "N5": -1.03, "H6": 0.35, "H7": -0.17}, "work_function_eV": {"clean": 4.45, "with_it": 4.08}, "d_band_centre_of_the_bonded_atoms_when_clean_eV": -0.11, "largest_move_of_a_slab_atom_Å": 0.12, "wavenumbers_cm-1": "1000i 73 99 155 219 254 404 508 701 1050 1053 1076 1283 1324 1392 1413 1432 2827 2886 2987 3420", "structure_Å": "C1 0.00 0.00 3.02; H2 0.32 0.01 4.07; H3 -0.43 -1.00 2.79; H4 -0.82 0.73 2.89; N5 1.10 0.30 2.13; H6 1.98 0.42 2.62; H7 1.44 -1.00 1.28; Mo(s) 1.09 0.34 0.02; Si(s) 1.95 -2.21 0.01"}}, "notes": ["No barrier was sought between the gas and its adsorbed state."], "run_times": ["a search for a fragment's poses with the learned potential PET-MAD (91 atoms): 139 s on 16 vCPUs (AMD EPYC).", "a search for a step's saddles with the learned potential PET-MAD (91 atoms): 1,361 s on 16 vCPUs (AMD EPYC).", "rev-vdW-DF2 search for a saddle and its ends in our DFT code, with the learned potential PET-MAD choosing the steps (91 atoms): 6,764 s on 16 vCPUs (Intel Xeon).", "rev-vdW-DF2 relaxation of a slab in our DFT code (84 atoms): 23 s on 16 vCPUs (AMD EPYC).", "rev-vdW-DF2 single point on a slab in our DFT code, with a search for lower electronic states, 3 runs (84 to 91 atoms): 23 to 386 s each on 16 vCPUs (AMD EPYC).", "r²SCAN+rVV10 single point on a slab in our DFT code, with a search for lower electronic states, 2 runs (84 to 91 atoms): 89 to 288 s each on 16 vCPUs (AMD EPYC, Intel Xeon).", "optB88-vdW single point on a slab in our DFT code, with a search for lower electronic states, 2 runs (84 to 91 atoms): 34 to 51 s each on 16 vCPUs (AMD EPYC).", "RPBE single point on a slab in our DFT code, with a search for lower electronic states, 2 runs (84 to 91 atoms): 37 to 107 s each on 16 vCPUs (AMD EPYC, Intel Xeon).", "searches for saddles and their ends with a learned potential, and not DFT (91 atoms): 14 s on one shared H100.", "rev-vdW-DF2 force constants of an adsorbate by finite differences in our DFT code, 2 runs (91 atoms): 233 to 585 s each on 16 vCPUs (AMD EPYC, Intel Xeon)."]}